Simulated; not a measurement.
{"formula": "V2Pd8Ga", "space_group": "C2/m", "property": "electric field gradients and quadrupole couplings", "method": {"name": "r²SCAN", "program": "our DFT code", "known_error": "In our tests on 74 crystals, none a known magnet or with a U, 83 quadrupole couplings lay typically 10% from the measured ones, but small ones can be far off, and in four salts with nearly degenerate d orbitals Fe's Mössbauer splittings were mostly 1.6 to 3 times too large."}, "notes": ["The gradients are for atoms at rest. Vzz is the tensor's principal value of largest size. A coupling is the size of eQVzz/h, for the isotope's tabulated quadrupole moment Q (Stone, IAEA, INDC(NDS)-0833, 2021). A site's number counts its element's sites in the structure's order.", "The gradients are those of the magnetic state, whose order, uneven filling of the orbitals or slight distortion can give a site a gradient or an asymmetry that the structure's symmetry forbids. Where it makes a site's atoms differ, the largest is given. An NQR line leaves out the hyperfine field of that order, which would split it.", "The remaining notes are on the crystal's structure and ground state.", "A non-collinear magnetic order, of which none was calculated, may be lower.", "r²SCAN can give a metal moments that are too large, or that the real one lacks, and can choose the wrong order."], "caution": "Some of these results are doubtful; see the notes after them.", "values": {"sites": {"V": {"Vzz_1e21_V_per_m2": 1.89, "asymmetry": 0.65, "isotope": "51V", "quadrupole_coupling_size_MHz": 2.37, "highest_NQR_line_MHz": 0.485}, "Pd1": {"Vzz_1e21_V_per_m2": 3.26, "asymmetry": 0.15, "isotope": "105Pd", "quadrupole_coupling_size_MHz": 51.9, "highest_NQR_line_MHz": 15.5}, "Pd2": {"Vzz_1e21_V_per_m2": 2.81, "asymmetry": 0.15, "isotope": "105Pd", "quadrupole_coupling_size_MHz": 44.9, "highest_NQR_line_MHz": 13.4}, "Pd3": {"Vzz_1e21_V_per_m2": -6.02, "asymmetry": 0.72, "isotope": "105Pd", "quadrupole_coupling_size_MHz": 96.1, "highest_NQR_line_MHz": 26.6}, "Pd4": {"Vzz_1e21_V_per_m2": 4.66, "asymmetry": 0.53, "isotope": "105Pd", "quadrupole_coupling_size_MHz": 74.4, "highest_NQR_line_MHz": 21.3}, "Ga": {"Vzz_1e21_V_per_m2": -3.5, "asymmetry": 0.53, "Vzz_axis": "at 24° to its shortest bond (to Pd)", "isotope": "69Ga", "quadrupole_coupling_size_MHz": 14.5, "highest_NQR_line_MHz": 7.56}}}, "structure": {"cell": {"a": 13.93, "b": 3.928, "c": 6.064, "beta": 103.69}, "sites": [["V", "4i", 0.2764, 0, 0.354], ["Pd", "4i", 0.0965, 0, 0.4608], ["Pd", "4i", 0.1786, 0, 0.9191], ["Pd", "4i", 0.3527, 0, 0.7966], ["Pd", "4i", 0.4571, 0, 0.2599], ["Ga", "2a", 0, 0, 0]], "relaxed_in": "r²SCAN", "starting_structure": "a calculated one from the Alexandria database"}, "ground_state": {"method": "r²SCAN", "program": "our DFT code", "energy_above_hull_meV_per_atom": 50, "magnetic_order": "antiferromagnetic"}, "notes_on_the_results": {"notes": ["By Löwdin's projections, Ga's p orbital along the axis of Vzz holds 0.79 electrons, and the two across it 0.73 each on average. These counts move charge from anions to cations, so they compare only between sites with like neighbours, and to about 0.03 electron. In our tests an imbalance of under 0.2 electron followed the gradient poorly.", "The gradient at Pd1, Pd2, Pd3 and Pd4 is what is left of large parts that cancel. In our repeats of gradients over 0.3 × 10²¹ V/m² that passed our other checks, our DFT code's and VASP's sizes differed by over a quarter at 3 of 36 sites of Pd and 12 of 55 of Pt.", "At V, Pd1, Pd2, Pd3 and Pd4, a coarser mesh of k-points may change the gradient by up to a quarter, or by 0.04 × 10²¹ V/m² where it is small."]}, "run_times": {"this_property": ["Our DFT code, r²SCAN single point with electric field gradients (22 atoms, 640 k-points, spin-polarised): 6.8 min on 32 vCPUs (Intel Xeon).", "Our DFT code, r²SCAN single point with electric field gradients (22 atoms, 336 k-points, spin-polarised): 5.4 min on 16 vCPUs (Intel Xeon).", "Our DFT code, r²SCAN single point (22 atoms, 320 k-points, spin-polarised): 6.6 min on 16 vCPUs (Intel Xeon).", "Together these used 6.8 vCPU-hours."]}}